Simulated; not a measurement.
{"formula": "LiMgAuS2", "space_group": "Pccm", "property": "Bader charges", "method": {"name": "r²SCAN, with Bader's analysis of the density", "program": "our DFT code", "known_error": "In our tests on over 100 crystals, our DFT code's and VASP's mean charges of an element differed by 0.01 e in the median, and by about 0.3 e at most, in perchlorates, where our DFT code's match a calculation with all the electrons."}, "notes": ["A Bader charge is not an oxidation state: in a salt it's usually smaller, and in an alloy it also counts how the atoms share the space.", "Our own script averages the atoms' charges, and gives any maximum of the density on a bond between two like atoms of a non-metal or metalloid to those atoms.", "The values leave out spin–orbit coupling.", "The remaining notes are on the crystal's structure and ground state.", "The gap in r²SCAN is typically 20 to 30% too narrow, by our tests.", "With spin–orbit coupling a gap in r²SCAN is usually too narrow, so it needn't be nearer the real one than the gap without."], "structure": {"cell": {"a": 5.155, "b": 6.021, "c": 6.478}, "sites": [["Li", "2e", 0, 0, 0.25], ["Mg", "2h", 0.5, 0.5, 0.25], ["Au", "2d", 0.5, 0, 0], ["S", "4q", 0.2165, 0.2966, 0]], "relaxed_in": "r²SCAN", "starting_structure": "a calculated one from the Alexandria database"}, "values": {"mean_charges_e": {"Li": 0.91, "Mg": 1.68, "Au": -0.15, "S": -1.22}, "mean_basin_volumes_Å3": {"Li": 3.9, "Mg": 6.3, "Au": 27.4, "S": 31.4}}, "ground_state": {"method": "r²SCAN", "program": "our DFT code", "energy_above_hull_meV_per_atom": 80, "magnetic_order": "none"}, "run_times": {"this_property": ["Our DFT code, r²SCAN single point with Bader charges (10 atoms, 200 k-points): 7 s on 4 vCPUs (AMD EPYC)."]}}